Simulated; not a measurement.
{"formula": "CdCo4O8", "space_group": "C2/m", "property": "relaxed structure and formation energy", "method": {"name": "r²SCAN+U (U = 2.3 eV on Co)", "program": "dft", "known_error": "On oxides and halides with a U in our tests, it missed measured formation enthalpies by 0.03 eV per atom and volumes by 1% on average. Its competing phases and elements may have used any of our builds. Put on one zero, their energies agreed within 0.13 meV per atom in nine of ten, but about one magnetic run in fifty ended in another state."}, "notes": ["A learned potential took the relaxation's first steps, and DFT finished it. No distortion of lower symmetry was looked for, except any that an order of spins or orbitals brings, so the crystal may be unstable against one.", "The hull is built from a list of measured and predicted phases of these elements, in the same method. Most of those were relaxed by a learned potential and then loosely by DFT, which in a few left the potential's cell as it was.", "The energies of the metals with a U, and of O₂, F₂ and Cl₂, each have a shift that is fitted to measured formation enthalpies.", "A label such as Co1 counts that element's sites, in the structure's order.", "The formation energy is relative to hcp Cd, Co's fitted energy and O₂'s fitted energy.", "In our tests on oxides, the gap in r²SCAN with a U missed measured ones by 0.5 eV on average, and was about as often too wide as too narrow.", "r²SCAN+U can choose the wrong magnetic order, or give one to a crystal that really has none.", "With a U, an order of the d orbitals can distort a crystal far more than it really does."], "caution": "Some of these results are doubtful; see the notes after them.", "structure": {"cell": {"a": 9.708, "b": 5.611, "c": 6.225, "beta": 120.16}, "sites": [["Cd", "2a", 0, 0, 0], ["Co", "2c", 0, 0, 0.5], ["Co", "2d", 0, 0.5, 0.5], ["Co", "4f", 0.25, 0.25, 0.5], ["O", "4i", 0.2259, 0, 0.6739], ["O", "4i", 0.2718, 0, 0.3164], ["O", "8j", 0.028, 0.2473, 0.3177]], "relaxed_in": "r²SCAN+U (U = 2.3 eV on Co)", "before_relaxation": {"source": "a calculated one from the Alexandria database", "space_group": "R-3m", "cell": {"a": 5.649, "c": 16.42}, "sites": [["Cd", "3a", 0, 0, 0], ["Co", "3b", 0, 0, 0.5], ["Co", "9d", 0.5, 0, 0.5], ["O", "6c", 0, 0, 0.2225], ["O", "18h", 0.164, 0.836, 0.1063]]}}, "values": {"formation_energy_eV_per_atom": -1.082, "energy_above_hull_meV_per_atom": 63, "band_gap_eV": 1.43, "gap_is_direct": false, "least_direct_gap_eV": 1.46, "density_g_per_cm3": 5.39, "volume_Å3_per_atom": 11.28, "magnetic_order": "antiferromagnetic", "kind_of_order_is_decided_in_this_method": true, "net_moment_μB_per_formula_unit": 0.0, "dimensions_of_bonding": 3, "is_polar": false, "nearest_neighbours_Å": {"Co–O": 1.86, "Cd–O": 2.32}, "neighbours": {"Cd": "6 O (4 at 2.32 and 2 at 2.37 Å)", "Co1 and Co2": "6 O at 1.90 to 1.92 Å [CoO₆ octahedron, angles 82 to 98°]", "Co3": "6 O (4 at 1.86 and 2 at 1.89 Å) [CoO₆ octahedron, angles 83 to 97°]", "O1": "3 Co (2 at 1.86 and 1 at 1.90 Å)", "O2 and O3": "3 Co at 1.86 to 1.92 Å and 1 Cd at 2.32 to 2.37 Å"}, "shortest_distances_of_other_pairs_Å": {"Co–Co": 2.8, "Cd–Co": 3.11}, "lowest_mixture_of_other_formulas": [{"formula": "Co3O4", "space_group": "Fd-3m", "share_of_atoms": 0.718, "formation_energy_eV_per_atom": -1.309, "structure_is_from": "the Materials Project"}, {"formula": "CdO", "space_group": "Fm-3m", "share_of_atoms": 0.154, "formation_energy_eV_per_atom": -1.331, "structure_is_from": "the Materials Project"}, {"formula": "O2", "share_of_atoms": 0.128}], "energy_above_that_mixture_meV_per_atom": 63}, "notes_on_the_results": {"notes": ["The crystal's relaxation began in space group R-3m with 13 atoms in the primitive cell, and didn't keep that symmetry.", "Through its 6 O, Cd shares edges with 6 Co, and corners with 6 Co. Through their 6 O, Co1 and Co3 each share edges with 2 Cd and 6 Co. Through its 6 O, Co2 shares edges with 6 Co, and corners with 6 Cd.", "No other structure of this formula was found to lie lower.", "Occupations of the d shells' natural orbitals, out of 1 for each spin, with U = 2.3 eV on Co: Co2, 0.99 × 2, 0.98, 0.33, 0.32 in both spins; Co1, 0.99 × 2, 0.98, 0.35, 0.33 in both spins; Co3, majority 1.00 × 2, 0.99, 0.56, 0.54 and minority 0.99 × 2, 0.46, 0.39, 0.17.", "The electrons with a U may settle in several states, and this is the lowest that a search found in this cell. The orbitals with a U have less symmetry than the starting structure, and the atoms were free to follow.", "The band gap is indirect, from the zone-boundary point k = (1, 0, 0) to Γ. The least direct gap lies at the zone-boundary point k = (1, 0, 0). Here k is in the reciprocal axes of the conventional cell."]}, "run_times": {"relaxation_and_ground_state": ["The learned potential PET-OMat, first guess at the structure, which DFT may not use (13 atoms): 8 s on 4 vCPUs (AMD EPYC).", "r²SCAN+U single point, 25 runs: from 11 s (13 atoms, 60 k-points, light settings) to 2.0 min (26 atoms, 32 k-points, spin-polarised, light settings) on 4 vCPUs (Intel Xeon), summing to 16 min.", "r²SCAN+U single point, 10 runs (spin-polarised): from 17 s (26 atoms, 36 k-points, light settings) to 78 s (13 atoms, 288 k-points) on 16 vCPUs, summing to 6.0 min.", "r²SCAN+U search for the lowest filling of the orbitals, 4 runs (13 atoms, spin-polarised, light settings): from 87 s (3×3×3 k-mesh) to 10 min (16 k-points) on 4 vCPUs (Intel Xeon), summing to 23 min.", "r²SCAN+U relaxation, 3 runs (13 atoms, spin-polarised): from 18 s (4×4×4 k-mesh, 7 steps) to 34 s (5×5×5 k-mesh, 7 steps) on 16 vCPUs (Intel Xeon), summing to 79 s.", "r²SCAN+U single point (13 atoms, 60 k-points, spin-polarised): 7.0 min on 4 vCPUs (Intel Xeon).", "r²SCAN+U single point with band energies, 2 runs (13 atoms, 288 k-points, spin-polarised): 37 s (bands at 14 k-points) and 72 s (bands at 196 k-points) on 16 vCPUs (Intel Xeon).", "Together these used 5.5 vCPU-hours."]}}